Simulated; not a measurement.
{"step": "PH3* → PH2* + H*", "face": "PtSi(011)", "about": "Part of a network of reactions for the thermal atomic layer deposition of PtSi on itself. The slab was cut from the crystal at rev-vdW-DF2's lattice (a = 5.657, b = 3.626, c = 5.967 Å), and is 8.2 Å thick, with its lowest 50% of atoms held and Si outermost. In rev-vdW-DF2 it had the lowest surface energy of 37 endings of 9 low-index faces that aren't polar, each in its smallest cell, at chemical potentials midway between those of the film's equilibria with its two neighbouring solids. In rev-vdW-DF2's tests of this slab with Cl, CO and an adatom, a finer k-mesh than the energies' moved an energy of adsorption by up to 0.02 eV (1.4%), and more held layers by 0.11 eV (9.7%), where the percentages are of those energies' mean size.", "method": "Plane-wave PAW DFT in our DFT code. rev-vdW-DF2 made the structures and vibrations, from starts that learned potentials proposed, and r²SCAN+rVV10, optB88-vdW and RPBE are single points on those structures. optB88-vdW is close kin to rev-vdW-DF2, so their agreement shows little, and RPBE has no dispersion, so it binds large fragments too weakly. A star marks what is adsorbed. Each fragment is alone in its cell on a clean face, where a film that grows is crowded and rough. Energies are electronic, with no zero-point energy unless they say so. The slab is Pt48Si48, with its lowest 48 atoms held, in a cell of 1.58 nm² by 25 Å, with a dipole correction. Its k-mesh is 2×2 shifted for structures and 2×2 shifted for energies, which are extrapolated from a Gaussian smearing of 0.2 eV. Each energy had a search for lower electronic states. rev-vdW-DF2's also tested for a magnet, and the other methods have spin only where it found one. Wavenumbers are with the slab held still, so by the reduced mass the stretch of a bond to one of its atoms is too low, by up to about half where that atom is much the lighter. Reactants and products are each at their lowest found, and apart, from runs that aren't among those timed here. Free molecules and solids were relaxed in rev-vdW-DF2 too, in cells and meshes of their own, and each method has one cutoff for them and the slab. Atoms count as bonded within 1.22 times the sum of their covalent radii plus 0.1 Å, and hollows of different stacking aren't told apart.", "search": "The learned potential PET-MAD began 18 scans and 40 guesses with the bonds half made, and refined the lowest, which it also tried at 24 other places. Another learned potential climbed from 32 copies of the lowest tops. DFT tried 3 of the lowest paths, and a lower one may exist. Moves between sites and conformers are taken to be faster than the step. One calculator jumped between all these structures, which is the likely cause of any warning on its trajectory's energy.", "known_errors": ["Against 15 barriers of small molecules on Ru, Rh, Ir and NiAl, derived from measurements (three are those of functionals that match molecular beams, one of them RPBE), the mean absolute error was 0.41 eV (46% of the mean size) in rev-vdW-DF2, 0.50 (55%) in r²SCAN+rVV10, 0.35 (39%) in optB88-vdW and 0.16 (18%) in RPBE. On average rev-vdW-DF2 put the 7 from the gas 0.56 eV (77%) too low, the 5 splittings on the surface 0.29 eV (31%) too low and the 3 recombinations 0.28 eV (22%) too high. In rev-vdW-DF2, 29 differences between them of over 0.2 eV (0.87 on average) were 58% off, and 86% had the right sign. So rev-vdW-DF2 missed our pass mark (0.2 eV and 25%, with differences under 50% off and 85% right in sign). RPBE met it. Trends between faces are barely tested. No measured case had a halogen, a precursor or a large ligand, or was on Mo or a silicide.", "A random 162 steps were searched again on PET-MAD alone, about three times as hard and from another seed. In rev-vdW-DF2 its top was over 0.1 eV lower (about 14% of a typical barrier) in 24, and that much higher in 11. Only 10 of the lower ones were converged saddles that lead to the products, and those were at most 0.5 eV lower.", "As a test of the program alone, VASP made r²SCAN+rVV10 single points on the same structures for 1099 steps of smaller fragments without spin. Its barriers differed from our DFT code's by a mean 0.004 eV (0.6% of their mean size), and by at most 0.03."], "outcome": "The top is a saddle that was converged on DFT's forces, with a negative curvature along its mode. DFT relaxations from its two sides gave the structures before and after it. Those could stop at 0.05 eV/Å, so either may be a shelf and no true minimum.", "top_above_the_reactants_eV": {"rev-vdW-DF2": 0.37, "r²SCAN+rVV10": 0.38, "optB88-vdW": 0.41, "RPBE": 0.34, "range": "0.07 eV, 19% of their mean size (0.04 eV without RPBE)"}, "top_above_the_free_molecule_eV": {"rev-vdW-DF2": -0.4, "r²SCAN+rVV10": -0.62, "optB88-vdW": -0.34, "RPBE": 0.02, "range": "0.64 eV, 186% of their mean size (0.28 eV without RPBE)", "signs": "too near zero to tell"}, "reaction_energy_eV": {"rev-vdW-DF2": -0.89, "r²SCAN+rVV10": -1.0, "optB88-vdW": -0.92, "RPBE": -0.96, "range": "0.11 eV, 12% of their mean size (0.11 eV without RPBE)", "signs": "agree"}, "rates": {"about": "By transition-state theory, at kT/h over the highest in free energy of the top and the two sides, with no tunnelling, diffusion or count of equivalent paths. Where two fragments meet, a constant is per site, and is to be multiplied by both coverages. The adsorbate's atoms vibrate harmonically on a rigid slab, with imaginary modes and those under 50 cm⁻¹ raised to that, which understates the entropy of what is loosely bound.", "°C": [200, 300, 400], "forward": {"rev-vdW-DF2_zero_point_change_to_the_top_eV": -0.13, "rev-vdW-DF2_prefactor_over_the_top_at_300_°C_per_s": "2.1e+12", "log10_rate_constant_per_s": {"rev-vdW-DF2": [9.7, 10.2, 10.6], "r²SCAN+rVV10": [9.6, 10.1, 10.5], "optB88-vdW": [9.3, 9.9, 10.3], "RPBE": [10.0, 10.4, 10.8], "range": [0.7, 0.5, 0.5], "range_without_RPBE": [0.4, 0.3, 0.3]}}, "backward": {"rev-vdW-DF2_zero_point_change_to_the_top_eV": -0.08, "rev-vdW-DF2_prefactor_over_the_top_at_300_°C_per_s": "2.3e+12", "log10_rate_constant_per_s": {"rev-vdW-DF2": [-0.2, 2.0, 3.6], "r²SCAN+rVV10": [-1.5, 1.0, 2.7], "optB88-vdW": [-1.0, 1.4, 3.1], "RPBE": [-0.7, 1.6, 3.2], "range": [1.3, 1.0, 0.9], "range_without_RPBE": [1.3, 1.0, 0.9]}}, "from_the_gas": {"about": "Of an ideal gas that is trapped at every collision, and then either leaves or takes this step, on 15 sites a nm².", "collisions_per_site_and_s_at_10_Pa": [14000.0, 13000.0, 12000.0], "log10_chance_per_collision": {"rev-vdW-DF2": [0.0, -0.1, -0.2], "r²SCAN+rVV10": [0.0, 0.0, 0.0], "optB88-vdW": [-0.1, -0.2, -0.4], "RPBE": [-3.1, -3.0, -2.9], "range": [3.1, 3.0, 2.9], "range_without_RPBE": [0.1, 0.2, 0.4]}}}, "in_rev-vdW-DF2": {"apart": {"PH3*": "P to 1 Si", "H*": "H to 1 Si", "PH2*": "P to 1 Si"}, "along_the_path": {"before": {"eV_against_the_top_on_the_structures_mesh": -0.36, "parting_P1–H3_Å": 1.42, "bonded": "P to 1 Si"}, "top": {"eV_against_the_top_on_the_structures_mesh": 0.0, "parting_P1–H3_Å": 1.69, "bonded": "P to 1 Si; H to 1 Si"}, "after": {"eV_against_the_top_on_the_structures_mesh": -1.25, "parting_P1–H3_Å": 3.83, "bonded": "P to 1 Si; H to 1 Si"}}, "at_the_top": {"bonds_to_the_slab_Å": {"P1–Si(s)": [2.26], "H3–Si(s)": [1.87]}, "own_bonds_Å": {"P1–H2": 1.42, "P1–H3": 1.69, "P1–H4": 1.43}, "bader_charge_e": -0.25, "bader_charges_e": {"P1": 0.67, "H2": -0.42, "H3": -0.08, "H4": -0.42}, "work_function_eV": {"clean": 5.07, "with_it": 4.6}, "largest_move_of_a_slab_atom_Å": 0.13, "wavenumbers_cm-1": "1001i 66 174 248 277 530 610 759 999 1059 2307 2342", "structure_Å": "P1 0.00 0.00 1.94; H2 1.11 -0.74 2.43; H3 0.27 1.63 1.60; H4 -0.95 -0.23 2.98; Si(s) -0.68 -0.62 -0.13; Si(s) 0.47 2.68 0.07"}}, "notes": ["No barrier was sought between the gas and its adsorbed state."], "run_times": ["a search for a fragment's poses with the learned potential PET-MAD (100 atoms): 165 s on 16 vCPUs (AMD EPYC).", "a search for a step's saddles with the learned potential PET-MAD (100 atoms): 789 s on 16 vCPUs (AMD EPYC).", "rev-vdW-DF2 search for a saddle and its ends in our DFT code, with the learned potential PET-MAD choosing the steps (100 atoms): 863 s on 16 vCPUs (AMD EPYC).", "rev-vdW-DF2 relaxation of a slab in our DFT code (96 atoms): 43 s on 16 vCPUs (AMD EPYC).", "rev-vdW-DF2 single point on a slab in our DFT code, with a search for lower electronic states, 3 runs (96 to 100 atoms): 25 to 1,112 s each on 16 vCPUs (AMD EPYC, Intel Xeon).", "r²SCAN+rVV10 single point on a slab in our DFT code, with a search for lower electronic states, 2 runs (96 to 100 atoms): 137 to 211 s each on 16 vCPUs (AMD EPYC, Intel Xeon).", "optB88-vdW single point on a slab in our DFT code, with a search for lower electronic states, 2 runs (96 to 100 atoms): 42 to 48 s each on 16 vCPUs (AMD EPYC).", "RPBE single point on a slab in our DFT code, with a search for lower electronic states, 2 runs (96 to 100 atoms): 25 s each on 16 vCPUs (AMD EPYC).", "searches for saddles and their ends with a learned potential, and not DFT (100 atoms): 8 s on one shared H100.", "rev-vdW-DF2 force constants of an adsorbate by finite differences in our DFT code (100 atoms): 437 s on 16 vCPUs (AMD EPYC)."]}